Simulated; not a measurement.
{"formula": "Y2MgSe4", "space_group": "Fd-3m", "property": "point defect", "of": {"defect": "Li on Mg's site"}, "method": {"name": "r²SCAN+rVV10 supercell at one k-point, searched from several starting structures in PBEsol, corrected for its size, and set against HSE06's band edges", "program": "VASP 6.6.1, with our DFT code for the band edges and the permittivity, and pydefect 0.10.1 for the correction", "known_error": "Twenty-four acceptors' levels were 0.26 eV from measured ones on average, and mostly too deep, and localised holes were up to 0.8 eV too deep; formation energies were 0.5 eV off for Schottky and Frenkel pairs, nearly all in halides, and a like calculation of neutral oxygen vacancies was 0.8 eV off."}, "notes": ["Charges from +1 to −1 were calculated, in a supercell of 56 atoms whose images lie 11.6 Å apart. There, at one mean-value k-point, away from Γ, VASP relaxed ten defect structures with PBEsol, and then, with r²SCAN+rVV10, the best at each charge that the defect held. A relaxation stops, often at its first step in the second functional, once it is predicted to gain under 4 meV more in the first or 8 meV in the second, and that gain is counted. One that runs out of steps may have up to 50 meV left. The size correction (after Kumagai and Oba) uses a static permittivity of 12.1.", "Only the nearest neighbours are listed, so longer bonds may be left out.", "The remaining notes are on the crystal's structure and ground state.", "The gap in r²SCAN+rVV10 is typically 20 to 30% too narrow, by our tests."], "caution": "Some of these results are doubtful; see the notes after them.", "values": {"host_band_gap_eV": 2.17, "stable_charges": [0, -1], "further_charges_may_be_stable": true, "transition_levels": [{"charges": "0/-1", "above_valence_band_eV": 0.24, "below_conduction_band_eV": 1.92}], "formation_energy_with_fermi_level_at_valence_band_top_eV": {"0": 1.24, "-1": 1.48}, "formation_energy_with_fermi_level_in_mid_gap_eV": 0.4, "growth_for_these_energies": {"favours_the_defect": "most", "chemical_potentials_from_elements_at_0_K_eV": {"Li": -2.26, "Mg": -2.71}, "in_equilibrium_with": ["the phases into which the crystal would decompose, in its place", "solid MgSe from the Materials Project", "solid Y₂Se₃ from the Materials Project", "solid Y₈Se₁₅ (structure by analogy)", "solid LiYSe₂ from the Materials Project"]}, "unpaired_electrons": {"0": 1, "-1": 0}}, "structure": {"origin_choice": 2, "cell": {"a": 11.588}, "sites": [["Y", "16c", 0, 0, 0], ["Mg", "8b", 0.375, 0.375, 0.375], ["Se", "32e", 0.2459, 0.2459, 0.2459]], "relaxed_in": "r²SCAN+rVV10", "starting_structure": "a calculated one from the Materials Project"}, "ground_state": {"method": "r²SCAN+rVV10", "program": "our DFT code", "energy_above_hull_meV_per_atom": 7, "magnetic_order": "none"}, "notes_on_the_results": {"notes": ["Aligned by the mean electrostatic potential, HSE06's valence-band top lies 0.29 eV below r²SCAN+rVV10's, and its conduction-band bottom 0.11 eV above r²SCAN+rVV10's, whose gap is 1.77 eV with the supercell's settings. Unless it is said below, a deep level stays put while those edges move, so its depth changes by that edge's shift.", "At the level (0/−1) the hole is localised on a single Se (one with 1 Li and 3 Y neighbours), though it is at the point of spreading. Its energy is taken from the orbital that it empties, in the distorted cell with that orbital filled, since r²SCAN would spread it out, and moves with the valence-band top from r²SCAN to HSE06. In our tests holes that spread this far over their neighbours came out 0.2 to 0.3 eV too deep in a cell of the usual size. So this acceptor may really be shallow. It isn't known whether the defect can turn positive, since no starting structure put a second hole into the first one's distortion.", "At a charge of −1, it has 4 Se at 2.59 to 2.64 Å, where Mg had 4 Se at 2.59 Å. At a charge of 0 the defect has the localised hole. 31% of its orbital is on one Se, with 7% on another Se, 5.8 Å away. The first Se's bond to Li, of 2.62 Å, lengthens by 0.12 Å, and its 3 bonds to Y, of 2.81 Å, lengthen by between 0.10 and 0.15 Å.", "These energies put the crystal 7 meV per atom above its competing phases of other formulas, which is within the functional's error, so it is taken as level with them, which narrows the chemical potentials' range or fixes them.", "The following capture's numbers are only for information, and aren't settled, since the carrier is loosely trapped, and in GaN such a one's emission came out 0.8 eV too low. At a charge of 0 the defect can capture an electron from the conduction-band bottom, which frees 1.92 eV. The atoms then move, by 3.5 amu^½ Å in mass-weighted distance, and give 0.45 eV to phonons, so the emission peaks at 1.47 eV. Of that relaxation, 0.16 eV is the correction for the cell's size, mostly for the ions' polarisation beyond it. The motion and its forces are only those within the cell. By the forces that set off that motion, the phonons' mean energy is 22 meV, and so the Huang–Rhys factor is 20. That makes the band 0.24 eV wide at half its height in the cold, and 0.37 eV at 300 K. The two states' parabolas cross 1.2 eV up, which is the classical barrier to capture without light. Any error in HSE06's gap passes into these energies.", "With the Fermi level less than 0.68 eV below the conduction-band bottom its energy is below zero, so it would form until it had pushed the Fermi level back."]}, "run_times": {"this_property": ["Our DFT code, r²SCAN single point, 2 runs (14 atoms): 11 s (3×3×3 k-mesh) and 12 s (5×5×5 k-mesh) on 4 vCPUs (AMD EPYC).", "Our DFT code, r²SCAN single point with band energies, 3 runs (14 atoms): from 8 s (3×3×3 k-mesh, bands at 2 k-points) to 14 s (3×3×3 k-mesh, bands at 22 k-points) on 4 vCPUs (AMD EPYC), summing to 35 s.", "Our DFT code, HSE06 single point (14 atoms, 3×3×3 k-mesh): 29 s on 16 vCPUs (AMD EPYC).", "Our DFT code, r²SCAN DFPT Γ-point phonons, permittivity and Born charges with their ground state (14 atoms, 4×4×4 k-mesh, further k-points of its own for the field's response): 64 s on 16 vCPUs (AMD EPYC).", "pydefect, finite-size charge corrections, 13 runs: 2 to 3 s each on 4 vCPUs (AMD EPYC), summing to 27 s.", "Its runs, timed or not, include those on the perfect crystal, and any on an element, but not those behind its hull of competing phases."]}}